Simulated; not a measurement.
{"formula": "BiZrSi2O8", "space_group": "I-4m2", "property": "plasma frequency and Fermi velocity", "method": {"name": "r²SCAN", "program": "The DFT code and BoltzTraP2 26.3.1", "known_error": "In our tests on 28 metals, its plasma frequencies missed the measured ones by 13% in the median and were mostly too high, most of all in the magnets Fe and FeSn, at 1.7 and 2.6 times the measured."}, "notes": ["BoltzTraP2 interpolated the bands from 349 irreducible k-points. The sums over the Fermi surface are at 300 K, without spin–orbit coupling. The plasma frequency is Drude's, unscreened. All electrons are taken to have one mean free path λ, which isn't calculated. Correlations that make electrons heavier are left out."], "caution": "The crystal's structure or ground state is in some doubt; see the notes after the results.", "values": {"plasma_frequency_eV": 2.37, "rms_fermi_velocity_1e5_m_per_s": 3.39, "resistivity_times_mean_free_path_1e-16_ohm_m2": 32.0, "lowest_plasma_frequency_eV": 0.29, "highest_plasma_frequency_eV": 2.89, "resistivity_times_mean_free_path_along_best_axis_1e-16_ohm_m2": 21.5, "resistivity_times_mean_free_path_along_worst_axis_1e-16_ohm_m2": null}, "structure": {"cell": {"a": 6.76, "c": 6.11}, "sites": [["Bi", "2a", 0, 0, 0], ["Zr", "2c", 0, 0.5, 0.25], ["Si", "2b", 0, 0, 0.5], ["Si", "2d", 0, 0.5, 0.75], ["O", "8i", 0.1875, 0, 0.6698], ["O", "8i", 0.3259, 0, 0.0661]], "relaxed_in": "r²SCAN", "starting_structure": "a calculated one from the Alexandria database"}, "ground_state": {"method": "r²SCAN", "program": "dft", "energy_above_hull_meV_per_atom": 101, "magnetic_order": "none"}, "notes_on_the_results": {"notes": ["The plasma frequency is 2.89 eV in the ab plane and 0.29 along c, with a root mean square of 2.37. On their own k-mesh, these sums have 0.22 states per eV and atom at the Fermi level.", "The resistivity times λ is 21.5 × 10⁻¹⁶ Ω m² in the ab plane and 1900 along c, with a harmonic mean of 32.0. A product of over 999 isn't given as a value, since it is only rough, and the k-mesh's noise can make it far too low.", "The remaining notes are on the crystal's structure and ground state.", "The ground state's Fermi level lies about 0.7 eV below a gap of about 3.3 eV, with 1 hole between them for every 12 atoms.", "By the formula's charges, its Bi has a partly filled s shell, so in the real crystal those ions may split into two valences and open a gap. In our tests BaBiO₃, SrBiO₃ and BiO₂ were metals with one Bi site, but had gaps in lower forms with two."]}, "run_times": {"this_property": ["r²SCAN single point with band energies (12 atoms, 7×7×7 k-mesh, bands at 59 k-points): 18 s on 4 vCPUs (AMD EPYC).", "r²SCAN single point with band energies, 4 runs (12 atoms, 7×7×7 k-mesh): from 11 s (bands at 150 k-points) to 19 s (bands at 320 k-points) on 16 vCPUs (AMD EPYC), summing to 63 s.", "BoltzTraP2, band interpolation and Boltzmann transport, 3 runs (12 atoms, 1 band): from 2 s (59 irreducible k-points) to 3 s (349 irreducible k-points) on 4 vCPUs (AMD EPYC), summing to 8 s.", "Together these used 19 vCPU-minutes."]}}